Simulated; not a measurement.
{"formula": "Cs4USe5", "space_group": "I4", "property": "lattice thermal conductivity", "of": {"temperature_K": 300}, "method": {"name": "the phonons' Boltzmann equation with three-phonon, four-phonon and isotope scattering, and wave-like tunnelling between branches, on forces from r²SCAN+rVV10", "program": "The DFT code, phono3py 4.13 and FourPhonon 1.3, with our own scripts for the force constants", "known_error": "In our test of r²SCAN near 300 K on 7 crystals with such strongly damped phonons, it was typically a factor of 1.4 from the measured value, and mostly too low."}, "notes": ["The crystal is taken as perfectly ordered, and any mixing of its elements on one kind of site, as in a solid solution, would usually lower the conductivity, and greatly if their masses differ widely.", "The conductivity is a mean over directions, for the perfect lattice as it is at 0 K, whether or not that survives to this temperature.", "The force constants were fitted to the forces in 142 randomly displaced supercells, with Born charges found by perturbation theory with r²SCAN.", "The strongest bonds set the cubic forces' share, which says little of a loosely held atom.", "The carriers' medians are weighted by the heat that each mode carries, and that of the free path needn't be the product of the other two. These medians follow whichever modes still carry the heat, so more scattering can raise them.", "Branches are counted from the lowest at each wavevector.", "The phonons' mesh has 882 wavevectors, and a listed mode's share of the heat is that of all its equivalent wavevectors together. The modes nearest Γ also stand for the longer waves that the mesh misses, so their shares, and those of the lowest frequencies, depend on the mesh.", "Tunnelling between branches is in the conductivity, and is left out of the shares of the heat and of the medians.", "An element's sites are numbered in the order in which the structure lists them.", "Wavevectors q are in the reciprocal axes of the conventional cell.", "The vibrations are calculated without spin–orbit coupling, which can shift them with such heavy atoms.", "The remaining notes are on the crystal's structure and ground state.", "With spin–orbit coupling a gap in r²SCAN+rVV10 is usually too narrow, so it needn't be nearer the real one than the gap without."], "caution": "Some of these results are doubtful; see the notes after them.", "values": {"conductivity_W_per_m_K": 0.55, "conductivity_by_axis_W_per_m_K": {"a": 0.49, "b": 0.49, "c": 0.69}, "isotopically_pure_conductivity_W_per_m_K": 0.56, "conductivity_in_100_nm_grains_W_per_m_K": 0.45, "conductivity_by_axis_within_one_100_nm_grain_W_per_m_K": {"a": 0.37, "b": 0.37, "c": 0.59}, "frequency_below_which_heat_is_carried_in_100_nm_grains_cm-1": {"50%": 25, "90%": 61}, "percent_of_heat_by_the_lowest_three_branches_in_100_nm_grains": 61, "lattice_thermal_diffusivity_mm2_per_s": 0.54, "isochoric_heat_capacity_MJ_per_m3_K": 1.02, "heat_carriers": {"median_free_path_nm": 9.5, "median_speed_km_per_s": 1.0, "median_lifetime_ps": 7.9, "percent_of_heat_capacity_that_carries_half_the_heat": 1.4}, "frequency_below_which_heat_is_carried_cm-1": {"50%": 19, "90%": 53}, "percent_of_heat_by_frequency_cm-1": {"0 to 10": 24, "10 to 20": 29, "20 to 30": 17, "30 to 40": 12, "40 to 50": 7, "50 to 60": 3, "60 to 70": 2, "70 to 80": 1, "over 80": 5}, "percent_of_heat_by_branch": {"1": 30, "2": 24, "3": 15, "4": 7, "5": 6, "6": 4, "7 to 30": 14}, "modes_that_carry_the_most_heat": [{"branch": 1, "at": "q = (1/7, 0, 0)", "equivalent_wavevectors": 4, "frequency_cm-1": 4, "speed_km_per_s": 0.97, "lifetime_ps": 330, "percent_of_heat": 5.3}, {"branch": 2, "at": "q = (1/7, 0, 0)", "equivalent_wavevectors": 4, "frequency_cm-1": 6, "speed_km_per_s": 1.7, "lifetime_ps": 93, "percent_of_heat": 4.4}, {"branch": 1, "at": "q = (1/7, 0, 1/9)", "equivalent_wavevectors": 8, "frequency_cm-1": 8, "speed_km_per_s": 1.4, "lifetime_ps": 64, "percent_of_heat": 4.0}, {"branch": 1, "at": "q = (0, 0, 1/9)", "equivalent_wavevectors": 2, "frequency_cm-1": 5, "speed_km_per_s": 1.0, "lifetime_ps": 200, "percent_of_heat": 2.3}, {"branch": 1, "at": "q = (1/7, 1/7, 0)", "equivalent_wavevectors": 4, "frequency_cm-1": 6, "speed_km_per_s": 0.92, "lifetime_ps": 180, "percent_of_heat": 2.3}, {"branch": 2, "at": "q = (0, 0, 1/9)", "equivalent_wavevectors": 2, "frequency_cm-1": 5, "speed_km_per_s": 1.0, "lifetime_ps": 190, "percent_of_heat": 2.1}, {"branch": 3, "at": "q = (1/7, 0, 1/9)", "equivalent_wavevectors": 8, "frequency_cm-1": 14, "speed_km_per_s": 2.0, "lifetime_ps": 15, "percent_of_heat": 1.9}, {"branch": 3, "at": "q = (1/7, 0, 0)", "equivalent_wavevectors": 4, "frequency_cm-1": 11, "speed_km_per_s": 2.5, "lifetime_ps": 15, "percent_of_heat": 1.6}], "heat_capacity_weighted_anharmonic_linewidth_percent_of_frequency": 4.3, "cubic_forces_at_classical_thermal_displacements_percent_of_harmonic": 23, "four_phonon_percent_of_heat_carrying_phonons_scattering": 12, "tunnelling_percent_of_conductivity": 15}, "structure": {"cell": {"a": 10.685, "c": 6.951}, "sites": [["Cs", "8c", 0.0788, 0.3116, 0], ["U", "2a", 0, 0, 0.468], ["Se", "2a", 0, 0, 0.0905], ["Se", "8c", 0.0886, 0.2304, 0.5026]], "relaxed_in": "r²SCAN+rVV10", "starting_structure": "a calculated one from the Open Quantum Materials Database"}, "ground_state": {"method": "r²SCAN+rVV10", "program": "dft", "energy_above_hull_meV_per_atom": 76, "magnetic_order": "none"}, "notes_on_the_results": {"notes": ["The conductivity would be 13% higher without four-phonon scattering, and 1% lower in the relaxation-time approximation.", "Our own correction for the longest sound waves, which phono3py's mesh samples poorly, gives 10% of the conductivity.", "The grains' walls are taken to scatter every phonon. The conductivity in grains includes 0.08 W/(m K) of tunnelling, which was calculated again with the walls' scattering added to the modes' widths. The values by axis within one grain include tunnelling.", "Tunnelling isn't calculated again for the mean values without four-phonon scattering and with one isotope of each element, but is held at 0.08 W/(m K).", "By the fitted force constants, the lowest optical mode at Γ is 27 cm⁻¹, moving the atoms mostly along c, with 54% of its kinetic energy on Cs and 46% on Se (46% on Se2); and the lowest mode of the waves that double the cell, at q = (1/2, 1/2, 0), is 14 cm⁻¹, moving the atoms mostly along c, with 48% of its kinetic energy on Cs, 38% on Se (33% on Se2) and 14% on U. Under 40 cm⁻¹ the fit can be off by tens of cm⁻¹, and can hide a weak instability. A mode can be low because its atoms are heavy, so these shares needn't show which atom is held most loosely.", "At 300 K its phonons are strongly damped. Heat then also shifts their frequencies, which is left out, and can change the value by a third or more.", "A separate calculation of its harmonic spectrum, by frozen waves, found no imaginary mode at its own wavevectors.", "The remaining notes are on the crystal's structure and ground state.", "Another structure of this formula, one built by analogy with a form of K₄UO₅, in space group P-1, lies 54 meV per atom below the crystal.", "At its size, the gap in r²SCAN+rVV10 is typically 20 to 40% too narrow, by our tests, and can be under half the real one."]}, "run_times": {"this_property": ["Drawing of randomly displaced supercells: 2 s on 4 vCPUs (Intel Xeon).", "r²SCAN+rVV10 single point, 14 runs (30 atoms, 4 k-points): 31 to 56 s each on 4 vCPUs (Intel Xeon), summing to 11 min.", "r²SCAN+rVV10 single point, 132 runs: from 6 s (30 atoms, 2×2×2 k-mesh) to 79 s (50 atoms, 12 k-points) on 16 vCPUs, summing to 59 min.", "r²SCAN DFPT permittivity and Born charges with their ground state (10 atoms, 81 k-points, 160-point k-mesh for the field's response in a reduced basis): 2.9 min on 16 vCPUs (AMD EPYC).", "phono3py and FourPhonon, phonon Boltzmann transport with three-phonon scattering and randomly sampled four-phonon processes, after a fit of force constants to given forces (10 atoms, 882 three-phonon q-points): 3.1 min on 16 vCPUs (AMD EPYC).", "Together these used 18 vCPU-hours."]}}